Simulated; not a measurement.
{"formula": "Mn3O4", "space_group": "I4_1/amd", "property": "the optical frequencies, with the atoms that move in each", "method": {"name": "lattice dynamics at Γ, starting from the crystal as relaxed in r²SCAN+D3", "program": "our DFT code", "run_in": "r²SCAN+D3", "as_run": ["Our DFT code calculated the vibrations at Γ from displacements in r²SCAN+D3, for the relaxed crystal, in its magnetic order and averaged over that order's domains."], "in_general": "The harmonic frequencies at the zone centre of the primitive cell are calculated in the ground state's own method and magnetic order, for a metal or an insulator. They leave out the longitudinal shift, anharmonicity and the rest of the zone, so they can't show that a crystal is stable. Against 15 or more crystals' measurements, r²SCAN's and HSE06's highest frequency was typically 2 or 3% off, more if soft. Our DFT code gives the force constants, or VASP the forces on displaced atoms, from which our own scripts take them. The scripts impose the crystal's symmetry and the acoustic sum rule, and find the modes."}, "notes": ["Our DFT code calculated the vibrations at Γ from displacements in r²SCAN+D3, for the relaxed crystal, in its magnetic order and averaged over that order's domains."], "caution": "Some of these results are doubtful; see the notes after them.", "values": {"lowest_optical_vibration_at_Γ_in_cm⁻¹": 120, "highest_vibration_at_Γ_without_the_longitudinal_shift_in_cm⁻¹": 633}, "structure": {"origin_choice": 2, "cell": {"a": 5.733, "c": 9.385}, "sites": [["Mn", "4a", 0, 0.75, 0.125], ["Mn", "8d", 0, 0, 0.5], ["O", "16h", 0, 0.0264, 0.2573]], "relaxed_in": "r²SCAN+D3", "starting_structure": "a measured one from the Crystallography Open Database"}, "notes_on_the_results": {"notes": ["Optical vibrations at Γ in cm⁻¹, each with the element that has the largest share of its kinetic energy: 120 (×2, 81% Mn), 160 (×2, 92% Mn), 165 (×2, 84% Mn), 175 (78% Mn), 185 (95% Mn), 197 (96% Mn), 216 (81% Mn), 237 (×2, 51% Mn), 267 (89% Mn), 280 (70% O), 291 (×2, 90% O), 312 (100% O), 364 (81% O), 369 (100% O), 370 (51% O), 371 (×2, 57% O), 387 (84% Mn), 387 (100% O), 451 (58% O), 463 (81% O), 484 (×2, 94% O), 485 (×2, 67% O), 514 (89% O), 564 (×2, 100% O), 589 (81% O), 595 (×2, 72% O), 609 (98% O), 628 (88% O), 633 (100% O). In a polar crystal these are the transverse frequencies.", "Each element's frequency in cm⁻¹, if one of its atoms moved in every primitive cell, all in step, with the other atoms held, as a root mean square over sites and directions: Mn 280 and O 450. The root mean square of all the frequencies at Γ, with the three acoustic ones as zero, is 386 cm⁻¹."], "on_the_method": {"caveats": ["D3's coefficients change steeply with this crystal's size, which may have given it a false cell, energy, modulus or magnetic order."]}}, "run_times": {"this_calculation": ["Our DFT code, r²SCAN+D3 finite-difference Γ-point phonons with their ground state (14 atoms, 144 k-points, spin-polarised): 11 min on 16 vCPUs (AMD EPYC)."]}}